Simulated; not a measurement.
{"formula": "LuCuS2", "space_group": "P3m1", "property": "band gap", "method": {"name": "HSE06, without phonons or spin–orbit coupling, but for the values that name the coupling", "program": "dft", "known_error": "In our tests on 80 compounds of Cu or Ag, HSE06 missed the measured gap by 0.35 eV on average, and was usually too narrow."}, "structure": {"cell": {"a": 3.839, "c": 6.069}, "sites": [["Lu", "1a", 0, 0, 0], ["Cu", "1b", "1/3", "2/3", 0.3935], ["S", "1b", "1/3", "2/3", 0.7696], ["S", "1c", "2/3", "1/3", 0.267]], "relaxed_in": "r²SCAN", "starting_structure": "a calculated one from the Materials Project"}, "values": {"band_gap_eV": 2.41, "gap_type": "indirect", "valence_top_at": "Γ", "conduction_bottom_at": "L", "least_direct_gap_eV": 3.14, "least_direct_gap_at": "Γ", "band_gap_with_spin_orbit_eV": 2.4}, "ground_state": {"method": "r²SCAN", "program": "dft", "energy_above_hull_meV_per_atom": 0, "band_gap_eV": 1.63, "magnetic_order": "none"}, "notes_on_the_results": {"notes": ["The gap with spin–orbit coupling is HSE06's, less the 0.01 eV that the coupling takes from the gap in r²SCAN on this structure."]}, "run_times": {"this_property": ["HSE06 single point with band energies (4 atoms, 144 k-points, bands at 1 k-point): 13 s on 16 vCPUs (Intel Xeon).", "r²SCAN+SOC single point with band energies (4 atoms, 144 k-points, with a search for the band edges over many further k-points): 17 s on 4 vCPUs (AMD EPYC).", "Together these used 4.6 vCPU-minutes.", "Of these, the runs added for a study of the band edges with spin–orbit coupling (methods run: r²SCAN+SOC) used 68 vCPU-seconds.", "A calculation may also rest on runs that weren't added for it."]}}